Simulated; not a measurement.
{"material": "Co(0001) on LaScO₃(100) (orthorhombic perovskite structure)", "family": "metal films on oxides and halides", "design": {"metal": "Co(0001)", "substrate": "LaScO3(100)"}, "interface": "Co(0001) on LaScO₃(100) (orthorhombic perovskite structure)", "metal_structure": "hcp", "model": "A clean film on a clean face, at 0 K. It is strained to a common cell with at least six of its atoms to a layer, and never to a smaller one or a multiple of that, even where the two lattices match, so it usually meets the face at many different sites. The work of adhesion is the work to part them, or twice the metal's surface energy if that is less. The contact angle follows from it by the Young–Dupré equation.", "method": "r²SCAN+rVV10 with PAW at 450 eV, in the DFT code. The learned potential PET-MAD searched for the face's reconstruction and the film's placing, and DFT relaxed the lowest that it found, with the ceramic's lower half held and the film's outer layers rigid. There is no dipole correction. Each material's crystal and surface energy, and an insulator's band edges, were calculated once beforehand, and aren't among this design's timed runs.", "check_against_measurements": {"summary": "The work of adhesion was compared with published wetting, mostly read at second hand (Harding 1970, Ogino 1973, Li 1992, Gladkikh 2015, and others). Nearly all is of liquid drops, whose works were divided by 0.78, the median ratio of the liquids' measured tensions to the calculated surface energies. On 46 pairs, changes were 0.73 J/m² off, against 0.84 for predicting none, but changes of substrate alone were no better than predicting none, and Fe, Co and Ni on silica came out about 1 J/m² too low. So the least change is supported only for a change of metal. A single contact angle, fitted to all pairs, does better, at 0.60. Pairs that reacted in the laboratory were left out, though some are allowed here, such as Ti on MgO. The angle was not scored, and the height and the barrier are unchecked. Three pairs that were found later, on Y₂O₃ and BaTiO₃, were missed by 0.4 to 0.6 J/m², and leave those figures nearly as they are. Only 16 of the listed crystals were compared, so the rest are unchecked, as are films of Sb, Bi and compounds.", "properties": {"work of adhesion": {"bar": "missed, with an error in a change of 0.73 J/m² where at most 0.45 was allowed, and 73% of signs right where 80% were needed", "least_change_taken_as_resolved": "0.8 J/m²"}}, "failed": {"a work of adhesion's change between two substrates": "an error in a change of 0.68 J/m², against a bar of 0.45 and 0.60 for predicting no change"}}, "known_limit": "The work to part is the strained film's, while the metal's surface energy is the unstrained one. The contact angle, the cap on the work of adhesion and any interface energy therefore mix the two, and may be biased where the strain changes the film's area by over 5%, as it does in this cell. The size of that bias wasn't calculated.", "warnings": ["The pair was screened for reactions by a potential with no spin, which can miss this metal's."], "work_of_adhesion_J_per_m2": 1.47, "work_to_part_J_per_m2": 1.47, "work_to_part_before_sides_relax_J_per_m2": 2.17, "work_to_part_by_PET_MAD_J_per_m2": 1.59, "contact_angle_degrees": 115, "metal_surface_energy_J_per_m2": 2.55, "ceramic_surface_energy_mean_of_both_faces_J_per_m2": 1.45, "first_layer_above_highest_ceramic_atom_angstrom": 1.64, "first_layer_to_nearest_ceramic_atom": {"Co–O": {"least_angstrom": 1.89, "mean_angstrom": 2.71}, "Co–La": {"least_angstrom": 3.0, "mean_angstrom": 3.54}, "Co–Sc": {"least_angstrom": 2.89, "mean_angstrom": 3.54}}, "in_the_top_angstrom_of_a_cell_of_the_bare_face": "4 O, 1 La and 2 Sc", "area_angstrom2": 137.2, "film_principal_strains": [-0.015, -0.0546], "angle_as_laid_between_film_shortest_in_plane_bond_and_face_shortest_repeat_degrees": 0.0, "k_mesh": [3, 2, 1], "electron_barrier_with_HSE06_edges_eV": 2.29, "ceramic_HSE06_gap_on_its_mesh_eV": 5.86, "barrier_range_over_the_middle_atoms_eV": 0.36, "barrier_definition": "The bulk's HSE06 conduction edge, lined up on the electrostatic potential at the slab's middle atoms, less the slab's r²SCAN+rVV10 Fermi level. The range is the span of those atoms' line-ups. That span is between single sites of a thin, relaxed slab, and isn't the mean's error. In 173 test designs the innermost atoms alone moved the mean by at most about 0.25 eV.", "bulk_HSE06_and_r2SCAN_edges_seconds_on_16_CPUs": 309, "crystals": ["LaScO₃ is indexed in Pnma, with a = 5.776 Å, b = 8.071 Å, c = 5.665 Å, as DFT relaxed it. It started from the Crystallography Open Database's entry 1532823, which PET-MAD relaxed first."], "structure_relaxed_by_PET_MAD": {"cell_angstrom": [[-8.071, 0.0, 0.0], [0.0, -16.994, 0.0], [0.0, 0.0, 29.191]], "elements": ["O", "O", "O", "O", "O", "O", "La", "La", "La", "O", "O", "O", "Sc", "Sc", "Sc", "Sc", "Sc", "Sc", "O", "O", "O", "La", "La", "La", "O", "O", "O", "O", "O", "O", "O", "O", "O", "O", "O", "O", "La", "La", "La", "O", "O", "O", "Sc", "Sc", "Sc", "Sc", "Sc", "Sc", "O", "O", "O", "La", "La", "La", "O", "O", "O", "O", "O", "O", "O", "O", "O", "O", "O", "O", "La", "La", "La", "O", "O", "O", "Sc", "Sc", "Sc", "Sc", "Sc", "Sc", "O", "O", "O", "La", "La", "La", "O", "O", "O", "O", "O", "O", "O", "O", "O", "O", "O", "O", "La", "La", "La", "O", "O", "O", "Sc", "Sc", "Sc", "Sc", "Sc", "Sc", "O", "O", "O", "La", "La", "La", "O", "O", "O", "O", "O", "O", "Co", "Co", "Co", "Co", "Co", "Co", "Co", "Co", "Co", "Co", "Co", "Co", "Co", "Co", "Co", "Co", "Co", "Co", "Co", "Co", "Co", "Co", "Co", "Co", "Co", "Co", "Co", "Co", "Co", "Co", "Co", "Co", "Co", "Co", "Co", "Co", "Co", "Co", "Co", "Co", "Co", "Co", "Co", "Co", "Co", "Co", "Co", "Co", "Co", "Co", "Co", "Co", "Co", "Co", "Co", "Co", "Co", "Co", "Co", "Co", "Co", "Co", "Co", "Co", "Co", "Co", "Co", "Co", "Co", "Co", "Co", "Co", "Co", "Co", "Co", "Co", "Co", "Co", "Co", "Co", "Co", "Co", "Co", "Co", "Co", "Co", "Co", "Co", "Co", "Co", "Co", "Co", "Co", "Co", "Co", "Co", "Co", "Co", "Co", "Co", "Co", "Co", "Co", "Co", "Co", "Co", "Co", "Co", "Co", "Co", "Co", "Co"], "positions_angstrom": [[-4.155, -10.438, 5.501], [-4.155, -4.773, 5.501], [-4.155, -16.102, 5.501], [-7.952, -10.438, 5.5], [-7.952, -4.773, 5.5], [-7.952, -16.102, 5.5], [-2.018, -5.555, 6.211], [-2.018, -16.884, 6.211], [-2.018, -11.22, 6.211], [-6.054, -7.992, 6.114], [-6.054, -2.327, 6.114], [-6.054, -13.656, 6.114], [-7.97, -8.661, 6.434], [-7.97, -2.997, 6.434], [-7.97, -14.326, 6.434], [-4.138, -8.661, 6.433], [-4.138, -2.997, 6.433], [-4.138, -14.326, 6.433], [-2.018, -8.872, 6.499], [-2.018, -3.208, 6.499], [-2.018, -14.537, 6.499], [-6.055, -11.359, 6.536], [-6.055, -5.694, 6.536], [-6.055, -0.03, 6.536], [-3.653, -6.863, 7.526], [-3.653, -1.199, 7.526], [-3.653, -12.528, 7.526], [-0.382, -6.863, 7.526], [-0.382, -1.199, 7.526], [-0.382, -12.528, 7.526], [-4.447, -9.61, 8.154], [-4.447, -3.946, 8.154], [-4.447, -15.275, 8.154], [-7.659, -9.612, 8.153], [-7.659, -3.947, 8.153], [-7.659, -15.276, 8.153], [-2.019, -8.396, 8.971], [-2.019, -2.731, 8.971], [-2.019, -14.06, 8.971], [-6.054, -6.23, 9.076], [-6.054, -0.566, 9.076], [-6.054, -11.895, 9.076], [-8.049, -11.358, 9.234], [-8.049, -5.694, 9.234], [-8.049, -0.029, 9.234], [-4.059, -11.358, 9.233], [-4.059, -5.694, 9.233], [-4.059, -0.029, 9.233], [-2.018, -10.8, 9.326], [-2.018, -5.135, 9.326], [-2.018, -16.464, 9.326], [-6.054, -8.556, 9.602], [-6.054, -2.891, 9.602], [-6.054, -14.22, 9.602], [-3.618, -7.339, 10.446], [-3.618, -1.675, 10.446], [-3.618, -13.004, 10.446], [-0.418, -7.339, 10.446], [-0.418, -1.675, 10.446], [-0.418, -13.004, 10.446], [-4.438, -10.178, 10.968], [-4.389, -4.548, 11.001], [-4.463, -15.813, 10.986], [-7.668, -10.181, 10.974], [-7.712, -4.549, 11.003], [-7.651, -15.815, 10.994], [-2.013, -5.721, 11.854], [-2.013, -0.044, 11.967], [-2.017, -11.402, 11.827], [-6.055, -7.986, 12.061], [-6.05, -2.444, 12.044], [-6.059, -13.601, 12.088], [-0.04, -8.5, 12.14], [-0.041, -2.845, 12.178], [-0.028, -14.168, 12.177], [-3.996, -8.499, 12.137], [-3.987, -2.846, 12.178], [-4.017, -14.162, 12.158], [-2.019, -9.068, 12.288], [-2.013, -3.395, 12.427], [-2.025, -14.677, 12.314], [-6.05, -11.252, 12.364], [-6.051, -5.578, 12.4], [-6.055, -17.026, 12.373], [-3.57, -6.842, 13.368], [-3.797, -1.06, 13.193], [-3.579, -12.433, 13.353], [-0.445, -6.844, 13.376], [-0.235, -1.066, 13.202], [-0.496, -12.463, 13.41], [-4.349, -9.662, 13.838], [-4.342, -4.097, 13.937], [-4.324, -15.177, 13.982], [-7.796, -9.66, 13.861], [-7.745, -4.096, 13.939], [-7.774, -15.181, 13.985], [-2.007, -8.401, 14.768], [-1.997, -3.033, 14.966], [-2.058, -14.183, 14.795], [-6.043, -6.205, 14.732], [-6.044, -0.332, 14.734], [-6.087, -11.696, 14.736], [-0.068, -11.289, 15.036], [0.051, -5.771, 15.132], [-0.057, -0.0, 15.04], [-3.991, -11.291, 15.015], [-4.059, -5.773, 15.118], [-3.968, -0.02, 15.034], [-2.024, -10.685, 15.431], [-1.999, -5.477, 15.424], [-2.015, -16.53, 14.72], [-6.054, -8.531, 15.087], [-6.043, -2.73, 15.139], [-6.031, -14.071, 15.116], [-3.932, -7.73, 16.084], [-3.844, -1.899, 15.761], [-3.902, -12.982, 16.141], [-0.092, -7.739, 16.126], [-0.145, -1.889, 15.77], [-0.474, -12.891, 16.357], [-14.014, -10.397, 17.765], [-10.04, -10.4, 17.422], [-7.956, -11.596, 17.73], [-14.05, -12.846, 17.897], [-12.047, -11.686, 17.671], [-9.946, -12.856, 17.786], [-7.96, -14.112, 17.652], [-14.034, -15.284, 17.816], [-12.009, -14.085, 17.63], [-10.0, -15.313, 17.815], [-7.985, -16.449, 17.826], [-14.042, -17.667, 17.796], [-12.035, -16.445, 17.817], [-10.003, -17.674, 17.821], [-8.014, -18.893, 17.606], [-14.053, -20.138, 17.877], [-12.032, -18.889, 17.604], [-10.013, -20.126, 17.9], [-7.99, -21.329, 17.761], [-14.044, -22.5, 17.771], [-12.054, -21.307, 17.753], [-10.036, -22.443, 17.383], [-8.005, -23.751, 17.731], [-14.057, -24.97, 17.937], [-12.052, -23.76, 17.709], [-10.024, -24.981, 17.873], [-7.969, -9.15, 17.527], [-12.054, -9.126, 17.484], [-7.355, -10.38, 19.608], [-11.373, -10.383, 19.498], [-9.372, -11.591, 19.699], [-7.352, -12.828, 19.732], [-13.376, -11.594, 19.728], [-11.361, -12.827, 19.686], [-9.362, -14.049, 19.723], [-7.341, -15.241, 19.704], [-13.381, -14.05, 19.727], [-11.38, -15.243, 19.698], [-9.366, -16.48, 19.742], [-7.345, -17.707, 19.691], [-13.404, -16.482, 19.741], [-11.385, -17.698, 19.695], [-9.358, -18.89, 19.729], [-7.368, -20.106, 19.71], [-13.393, -18.886, 19.703], [-11.398, -20.11, 19.718], [-9.369, -21.358, 19.704], [-7.35, -22.541, 19.679], [-13.399, -21.344, 19.732], [-11.359, -22.538, 19.623], [-9.363, -23.729, 19.7], [-7.368, -24.977, 19.744], [-13.38, -23.722, 19.731], [-11.374, -24.977, 19.72], [-9.362, -9.222, 19.672], [-13.381, -9.214, 19.724], [-14.046, -10.402, 21.687], [-10.011, -10.402, 21.687], [-7.993, -11.616, 21.687], [-14.046, -12.83, 21.687], [-12.029, -11.616, 21.687], [-10.011, -12.83, 21.687], [-7.993, -14.044, 21.687], [-14.046, -15.258, 21.687], [-12.029, -14.044, 21.687], [-10.011, -15.258, 21.687], [-7.993, -16.472, 21.687], [-14.046, -17.686, 21.687], [-12.029, -16.472, 21.687], [-10.011, -17.686, 21.687], [-7.993, -18.899, 21.687], [-14.046, -20.113, 21.687], [-12.029, -18.899, 21.687], [-10.011, -20.113, 21.687], [-7.993, -21.327, 21.687], [-14.046, -22.541, 21.687], [-12.029, -21.327, 21.687], [-10.011, -22.541, 21.687], [-7.993, -23.755, 21.687], [-14.046, -24.969, 21.687], [-12.029, -23.755, 21.687], [-10.011, -24.969, 21.687], [-7.993, -9.189, 21.687], [-12.029, -9.189, 21.687], [-7.32, -10.402, 23.691], [-11.356, -10.402, 23.691], [-9.338, -11.616, 23.691], [-7.32, -12.83, 23.691], [-13.374, -11.616, 23.691], [-11.356, -12.83, 23.691], [-9.338, -14.044, 23.691], [-7.32, -15.258, 23.691], [-13.374, -14.044, 23.691], [-11.356, -15.258, 23.691], [-9.338, -16.472, 23.691], [-7.32, -17.686, 23.691], [-13.374, -16.472, 23.691], [-11.356, -17.686, 23.691], [-9.338, -18.899, 23.691], [-7.32, -20.113, 23.691], [-13.374, -18.899, 23.691], [-11.356, -20.113, 23.691], [-9.338, -21.327, 23.691], [-7.32, -22.541, 23.691], [-13.374, -21.327, 23.691], [-11.356, -22.541, 23.691], [-9.338, -23.755, 23.691], [-7.32, -24.968, 23.691], [-13.374, -23.755, 23.691], [-11.356, -24.968, 23.691], [-9.338, -9.189, 23.691], [-13.374, -9.189, 23.691]]}, "structure_relaxed_by_DFT": {"cell_angstrom": [[-8.071, 0.0, 0.0], [0.0, -16.994, 0.0], [0.0, 0.0, 29.191]], "elements": ["O", "O", "O", "O", "O", "O", "La", "La", "La", "O", "O", "O", "Sc", "Sc", "Sc", "Sc", "Sc", "Sc", "O", "O", "O", "La", "La", "La", "O", "O", "O", "O", "O", "O", "O", "O", "O", "O", "O", "O", "La", "La", "La", "O", "O", "O", "Sc", "Sc", "Sc", "Sc", "Sc", "Sc", "O", "O", "O", "La", "La", "La", "O", "O", "O", "O", "O", "O", "O", "O", "O", "O", "O", "O", "La", "La", "La", "O", "O", "O", "Sc", "Sc", "Sc", "Sc", "Sc", "Sc", "O", "O", "O", "La", "La", "La", "O", "O", "O", "O", "O", "O", "O", "O", "O", "O", "O", "O", "La", "La", "La", "O", "O", "O", "Sc", "Sc", "Sc", "Sc", "Sc", "Sc", "O", "O", "O", "La", "La", "La", "O", "O", "O", "O", "O", "O", "Co", "Co", "Co", "Co", "Co", "Co", "Co", "Co", "Co", "Co", "Co", "Co", "Co", "Co", "Co", "Co", "Co", "Co", "Co", "Co", "Co", "Co", "Co", "Co", "Co", "Co", "Co", "Co", "Co", "Co", "Co", "Co", "Co", "Co", "Co", "Co", "Co", "Co", "Co", "Co", "Co", "Co", "Co", "Co", "Co", "Co", "Co", "Co", "Co", "Co", "Co", "Co", "Co", "Co", "Co", "Co", "Co", "Co", "Co", "Co", "Co", "Co", "Co", "Co", "Co", "Co", "Co", "Co", "Co", "Co", "Co", "Co", "Co", "Co", "Co", "Co", "Co", "Co", "Co", "Co", "Co", "Co", "Co", "Co", "Co", "Co", "Co", "Co", "Co", "Co", "Co", "Co", "Co", "Co", "Co", "Co", "Co", "Co", "Co", "Co", "Co", "Co", "Co", "Co", "Co", "Co", "Co", "Co", "Co", "Co", "Co", "Co"], "positions_angstrom": [[-4.155, -10.438, 5.501], [-4.155, -4.773, 5.501], [-4.155, -16.102, 5.501], [-7.952, -10.438, 5.5], [-7.952, -4.773, 5.5], [-7.952, -16.102, 5.5], [-2.018, -5.555, 6.211], [-2.018, -16.884, 6.211], [-2.018, -11.22, 6.211], [-6.054, -7.992, 6.114], [-6.054, -2.327, 6.114], [-6.054, -13.656, 6.114], [-7.97, -8.661, 6.434], [-7.97, -2.997, 6.434], [-7.97, -14.326, 6.434], [-4.138, -8.661, 6.433], [-4.138, -2.997, 6.433], [-4.138, -14.326, 6.433], [-2.018, -8.872, 6.499], [-2.018, -3.208, 6.499], [-2.018, -14.537, 6.499], [-6.055, -11.359, 6.536], [-6.055, -5.694, 6.536], [-6.055, -0.03, 6.536], [-3.653, -6.863, 7.526], [-3.653, -1.199, 7.526], [-3.653, -12.528, 7.526], [-0.382, -6.863, 7.526], [-0.382, -1.199, 7.526], [-0.382, -12.528, 7.526], [-4.447, -9.61, 8.154], [-4.447, -3.946, 8.154], [-4.447, -15.275, 8.154], [-7.659, -9.612, 8.153], [-7.659, -3.947, 8.153], [-7.659, -15.276, 8.153], [-2.019, -8.396, 8.971], [-2.019, -2.731, 8.971], [-2.019, -14.06, 8.971], [-6.054, -6.23, 9.076], [-6.054, -0.566, 9.076], [-6.054, -11.895, 9.076], [-8.049, -11.358, 9.234], [-8.049, -5.694, 9.234], [-8.049, -0.029, 9.234], [-4.059, -11.358, 9.233], [-4.059, -5.694, 9.233], [-4.059, -0.029, 9.233], [-2.018, -10.8, 9.326], [-2.018, -5.135, 9.326], [-2.018, -16.464, 9.326], [-6.054, -8.556, 9.602], [-6.054, -2.891, 9.602], [-6.054, -14.22, 9.602], [-3.618, -7.339, 10.446], [-3.618, -1.675, 10.446], [-3.618, -13.004, 10.446], [-0.418, -7.339, 10.446], [-0.418, -1.675, 10.446], [-0.418, -13.004, 10.446], [-4.424, -10.187, 10.977], [-4.399, -4.536, 10.987], [-4.445, -15.819, 10.988], [-7.67, -10.187, 10.977], [-7.699, -4.535, 10.987], [-7.652, -15.82, 10.989], [-2.012, -5.723, 11.85], [-2.011, -0.049, 11.937], [-2.014, -11.394, 11.836], [-6.046, -7.985, 12.036], [-6.046, -2.424, 12.063], [-6.046, -13.61, 12.082], [-0.021, -8.508, 12.148], [-0.031, -2.849, 12.17], [-0.01, -14.163, 12.167], [-4.0, -8.509, 12.15], [-3.99, -2.85, 12.168], [-4.009, -14.164, 12.164], [-2.01, -9.061, 12.302], [-2.01, -3.376, 12.392], [-2.009, -14.679, 12.3], [-6.042, -11.241, 12.407], [-6.046, -5.595, 12.394], [-6.044, -17.004, 12.375], [-3.593, -6.829, 13.331], [-3.779, -1.07, 13.194], [-3.577, -12.461, 13.369], [-0.419, -6.826, 13.329], [-0.235, -1.066, 13.193], [-0.442, -12.454, 13.359], [-4.379, -9.675, 13.854], [-4.34, -4.073, 13.913], [-4.342, -15.196, 13.981], [-7.704, -9.668, 13.854], [-7.742, -4.07, 13.916], [-7.736, -15.184, 13.987], [-1.999, -8.39, 14.771], [-2.004, -2.991, 14.903], [-2.005, -14.19, 14.775], [-6.038, -6.176, 14.743], [-6.04, -0.341, 14.75], [-6.042, -11.747, 14.802], [-0.065, -11.314, 15.009], [0.03, -5.781, 15.074], [-0.048, -0.032, 15.005], [-3.942, -11.316, 15.03], [-4.036, -5.781, 15.074], [-3.958, -0.039, 15.005], [-2.0, -10.683, 15.311], [-2.0, -5.431, 15.332], [-2.004, -16.551, 14.745], [-6.039, -8.495, 15.154], [-6.039, -2.719, 15.079], [-6.024, -14.064, 15.132], [-3.89, -7.67, 16.04], [-3.857, -1.907, 15.756], [-3.619, -12.965, 16.233], [-0.101, -7.666, 16.043], [-0.153, -1.902, 15.756], [-0.393, -12.946, 16.231], [-14.084, -10.395, 17.977], [-10.084, -10.355, 17.508], [-8.039, -11.636, 17.877], [-14.092, -12.839, 18.108], [-12.089, -11.642, 17.904], [-10.052, -12.885, 17.719], [-8.03, -14.119, 17.754], [-14.099, -15.296, 17.984], [-12.101, -14.127, 17.794], [-10.07, -15.355, 17.965], [-8.035, -16.469, 17.983], [-14.102, -17.699, 17.986], [-12.092, -16.48, 17.985], [-10.057, -17.709, 18.032], [-8.061, -18.93, 17.64], [-14.1, -20.135, 18.049], [-12.061, -18.92, 17.646], [-10.064, -20.151, 18.08], [-8.04, -21.35, 17.952], [-14.097, -22.526, 17.899], [-12.083, -21.338, 17.924], [-10.071, -22.428, 17.402], [-8.048, -23.765, 17.843], [-14.084, -24.956, 18.135], [-12.092, -23.746, 17.829], [-10.072, -24.952, 18.054], [-8.035, -9.18, 17.668], [-12.11, -9.169, 17.619], [-7.443, -10.416, 19.93], [-11.464, -10.391, 19.82], [-9.482, -11.616, 19.758], [-7.453, -12.846, 19.928], [-13.473, -11.623, 19.982], [-11.464, -12.854, 19.9], [-9.451, -14.036, 19.828], [-7.438, -15.256, 19.957], [-13.465, -14.076, 19.946], [-11.456, -15.267, 19.936], [-9.442, -16.483, 19.975], [-7.434, -17.726, 19.905], [-13.487, -16.495, 19.967], [-11.468, -17.722, 19.917], [-9.418, -18.915, 19.958], [-7.44, -20.113, 19.931], [-13.46, -18.907, 19.932], [-11.482, -20.103, 19.945], [-9.446, -21.373, 19.941], [-7.425, -22.566, 19.923], [-13.473, -21.352, 19.973], [-11.44, -22.555, 19.838], [-9.447, -23.726, 19.898], [-7.465, -24.991, 19.908], [-13.468, -23.742, 19.981], [-11.485, -24.983, 19.9], [-9.444, -9.245, 19.855], [-13.468, -9.213, 19.959], [-14.07, -10.418, 22.015], [-10.034, -10.418, 22.015], [-8.017, -11.632, 22.015], [-14.07, -12.846, 22.015], [-12.052, -11.632, 22.015], [-10.034, -12.846, 22.015], [-8.017, -14.059, 22.015], [-14.07, -15.273, 22.015], [-12.052, -14.059, 22.015], [-10.034, -15.273, 22.015], [-8.017, -16.487, 22.015], [-14.07, -17.701, 22.015], [-12.052, -16.487, 22.015], [-10.034, -17.701, 22.015], [-8.017, -18.915, 22.015], [-14.07, -20.129, 22.015], [-12.052, -18.915, 22.015], [-10.034, -20.129, 22.015], [-8.017, -21.342, 22.015], [-14.07, -22.556, 22.015], [-12.052, -21.342, 22.015], [-10.034, -22.556, 22.015], [-8.017, -23.77, 22.015], [-14.07, -24.984, 22.015], [-12.052, -23.77, 22.015], [-10.034, -24.984, 22.015], [-8.017, -9.204, 22.015], [-12.052, -9.204, 22.015], [-7.344, -10.418, 24.019], [-11.38, -10.418, 24.019], [-9.362, -11.632, 24.019], [-7.344, -12.846, 24.019], [-13.398, -11.632, 24.019], [-11.38, -12.846, 24.019], [-9.362, -14.059, 24.019], [-7.344, -15.273, 24.019], [-13.398, -14.059, 24.019], [-11.38, -15.273, 24.019], [-9.362, -16.487, 24.019], [-7.344, -17.701, 24.019], [-13.398, -16.487, 24.019], [-11.38, -17.701, 24.019], [-9.362, -18.915, 24.019], [-7.344, -20.129, 24.019], [-13.398, -18.915, 24.019], [-11.38, -20.129, 24.019], [-9.362, -21.342, 24.019], [-7.344, -22.556, 24.019], [-13.398, -21.342, 24.019], [-11.38, -22.556, 24.019], [-9.362, -23.77, 24.019], [-7.344, -24.984, 24.019], [-13.398, -23.77, 24.019], [-11.38, -24.984, 24.019], [-9.362, -9.204, 24.019], [-13.398, -9.204, 24.019]]}, "notes_on_the_results": {"warnings": ["The ceramic's highest atom, from which the height is taken, is one O that stands 0.31 Å higher than the top of the bare face. It needn't have risen alone."]}, "run_times": ["search of a film's placings with PET-MAD (232 atoms): 578 s on 16 vCPUs (AMD EPYC).", "r²SCAN+rVV10 relaxation of a slab, 3 runs (112 to 232 atoms): 263 to 2,358 s each on 60 vCPUs (AMD EPYC).", "r²SCAN+rVV10 relaxation of a slab, 2 runs (120 atoms): 93 to 875 s each on 16 vCPUs (AMD EPYC, Intel Xeon).", "r²SCAN+rVV10 levels of a slab (232 atoms): 357 s on 60 vCPUs (AMD EPYC)."]}